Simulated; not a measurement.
{"formula": "ZnH2Se2O8", "space_group": "P2_1/c", "property": "Seebeck coefficient against doping and temperature", "of": {"carriers": "electrons"}, "method": {"name": "Boltzmann equation at a constant relaxation time, on r²SCAN's bands with spin–orbit coupling", "program": "The DFT code and BoltzTraP2 26.3.1", "known_error": "In our only tests with gaps over 1 eV in r²SCAN, on three oxides and TiCoSb, whose gaps reach 2.2 eV, it fell short of all 14 measured coefficients, typically by a third. Our checks add no k-points between the lines that a note describes, so a value can occasionally be off by several times what they show, above all where many bands cross near an edge, as in a supercell."}, "notes": ["Each mass is that of one parabolic band with as many electrons and the same conductivity or Seebeck coefficient.", "The values without an axis are for grains of all orientations side by side. In so low a symmetry the axes are the conductivity's principal ones, which are found anew at each doping and temperature.", "While one sign of carrier conducts, the coefficient depends on how the relaxation time changes with energy, and not on its length. The second set of values has scattering in proportion to the density of states, which in doped crystals missed measurements by more, nearly always falling short, and sometimes had the wrong sign.", "The highest power factor is sought among the dopings of 10¹⁷ to 10²¹ per cm³ that give the coefficient the carriers' own sign, and leave the Fermi level within 0.5 eV of the gap.", "Doping only moves the Fermi level in the static crystal's bands, which is crude at 10²¹ per cm³. Phonon drag and polarons are left out, and whether the crystal can be so doped or so heated isn't calculated.", "The remaining notes are on the crystal's structure and ground state.", "The gap in r²SCAN is typically 20 to 30% too narrow, by our tests."], "structure": {"cell": {"a": 5.053, "b": 8.673, "c": 8.266, "beta": 118.89}, "sites": [["Zn", "2a", 0, 0, 0], ["H", "4e", 0.4277, 0.0092, 0.6429], ["Se", "4e", 0.3305, 0.6833, 0.2852], ["O", "4e", 0.0388, 0.6347, 0.3068], ["O", "4e", 0.3086, 0.5883, 0.0965], ["O", "4e", 0.3138, 0.6353, 0.7253], ["O", "4e", 0.3474, 0.1442, 0.0333]], "relaxed_in": "r²SCAN", "starting_structure": "a measured one from the Crystallography Open Database"}, "values": {"net_doping_per_cm3": [1e+18, 1e+19, 1e+20, 1e+21], "seebeck_coefficient_microvolt_per_K": {"300 K": [-414, -223, -74, null], "600 K": [-505, -309, -133, null], "900 K": [-559, -362, -177, null]}, "seebeck_coefficient_with_scattering_by_density_of_states_microvolt_per_K": {"300 K": [-368, -180, -47, null], "600 K": [-456, -262, -93, null], "900 K": [-507, -311, -130, null]}, "seebeck_coefficient_by_axis_microvolt_per_K": {"best conducting": {"300 K": [-414, -223, null, null], "600 K": [-505, -309, -133, null], "900 K": [-560, -363, -177, null]}, "second": {"300 K": [null, null, -74, null], "600 K": [-506, -310, -133, null], "900 K": [-560, -363, -178, null]}, "third": {"300 K": [-414, -222, -74, null], "600 K": [-504, -308, -132, null], "900 K": [-558, -361, -175, null]}}, "conductivity_over_relaxation_time_1e18_per_ohm_m_s": {"300 K": [0.051, 0.51, 4.8, null], "600 K": [0.049, 0.49, 4.7, null], "900 K": [0.047, 0.47, 4.6, null]}, "conductivity_over_relaxation_time_by_axis_1e18_per_ohm_m_s": {"best conducting": {"300 K": [0.055, 0.55, 5.2, null], "600 K": [0.053, 0.53, 5.1, null], "900 K": [0.051, 0.51, 4.9, null]}, "second": {"300 K": [null, null, 5.0, null], "600 K": [0.051, 0.51, 4.9, null], "900 K": [0.049, 0.49, 4.7, null]}, "third": {"300 K": [0.045, 0.45, 4.3, null], "600 K": [0.044, 0.43, 4.2, null], "900 K": [0.042, 0.42, 4.0, null]}}, "fermi_level_above_the_conduction_band_bottom_eV": {"300 K": [-0.06, 0.01, 0.14, null], "600 K": [-0.17, -0.05, 0.12, null], "900 K": [-0.31, -0.13, 0.09, null]}, "conductivity_mass_in_electron_masses": {"300 K": [0.55, 0.56, 0.58, null], "600 K": [0.57, 0.58, 0.6, null], "900 K": [0.6, 0.6, 0.62, null]}, "seebeck_mass_in_electron_masses": {"300 K": [0.54, 0.54, 0.55, null], "600 K": [0.55, 0.55, 0.56, null], "900 K": [0.55, 0.56, 0.56, null]}, "highest_power_factor_over_relaxation_time_1e10_W_per_m_K2_s": {"300 K": 3.0, "600 K": 8.3, "900 K": 15}, "doping_at_that_power_factor_per_cm3": {"300 K": 4e+19, "600 K": 1e+20, "900 K": 2e+20}, "seebeck_coefficient_at_that_power_factor_microvolt_per_K": {"300 K": -128, "600 K": -135, "900 K": -137}, "gap_of_these_bands_eV": 3.79}, "ground_state": {"method": "r²SCAN", "program": "dft", "energy_above_hull_meV_per_atom": 15, "magnetic_order": "none"}, "notes_on_the_results": {"notes": ["The bands have a gap of 3.79 eV, against a gap of 3.79 eV without spin–orbit coupling.", "Within 0.3 eV of their bottom, the conduction bands have minima at Γ (one valley).", "The sums count the calculated bands' states within 1.2 eV of the band edges, with BoltzTraP2's limit on the Fermi function's argument (fd._FD_XMAX) set to 60. For the second set, our script finds the mean squared velocity at each energy in bins of 0.005 meV, on up to eight randomly shifted k-meshes.", "BoltzTraP2 interpolated the bands from 466 k-points that symmetry leaves distinct, and misses further points near the edges by about 1 meV. The crystal's lattice planes lie up to 8.7 Å apart, so each k-point near a band edge was put on a line of 12 across the zone, at right angles to those planes. As a check, the sums were repeated with lines of half as many, and with a Fourier series that is smoother from one line to the next, each time with other random shifts. That changes the given tables of Seebeck coefficients and conductivities by 5% or less, with a coefficient's size taken as at least 86 μV/K and at most 500. Any that it changes by over 5%, or doesn't give, is null, as is an axis's coefficient wherever its conductivity is. So is any mass or power factor that rests on one, or itself changes by over 10%, or whose best doping isn't settled.", "A Seebeck coefficient is also null where the Fermi level would lie over 0.5 eV beyond the gap, which wasn't calculated."]}, "run_times": {"this_property": ["r²SCAN+SOC single point with band energies, 3 runs (26 atoms, 36 k-points): from 33 s (bands at 44 k-points) to 85 s (bands at 106 k-points) on 16 vCPUs (Intel Xeon), summing to 2.5 min.", "r²SCAN+SOC single point with band energies, 2 runs (26 atoms, 36 k-points): 2.8 min (bands at 158 k-points) and 2.9 min (bands at 157 k-points) on 16 vCPUs (Intel Xeon).", "BoltzTraP2, band interpolation and Boltzmann transport, 3 runs (26 atoms, 17 bands): from 22 s (466 irreducible k-points) to 25 s (298 irreducible k-points) on 4 vCPUs (Intel Xeon), summing to 71 s.", "BoltzTraP2, band interpolation and search for valleys (26 atoms, 17 bands, 157 irreducible k-points): 2 s on 4 vCPUs (Intel Xeon).", "Together these used 2.3 vCPU-hours."]}}